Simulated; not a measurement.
{"formula": "MgSn2Br6", "space_group": "C2/m", "property": "effective masses", "method": {"name": "r²SCAN+rVV10 without spin–orbit coupling or phonons, as the bare bands' conductivity masses, averaged over each edge's carriers at 300 K", "program": "The DFT code and BoltzTraP2 26.3.1", "known_error": "In our tests against HSE06 with spin–orbit coupling, r²SCAN's mean masses were 8% off for the electrons of 12 semiconductors and 13% off for the holes of nine, which were mostly too light."}, "notes": ["A carrier's mass is the harmonic mean over directions.", "The distance to the next band is the least at one k-point, among the states within 0.1 eV of the edge.", "Spin–orbit coupling on its heavy atoms can change the masses markedly.", "Coordinates of k are in the reciprocal axes of the conventional cell.", "The remaining notes are on the crystal's structure and ground state.", "The gap of a halide in r²SCAN+rVV10 is typically 25 to 35% too narrow, by our tests."], "caution": "The crystal's structure or ground state is in some doubt; see the notes after the results.", "structure": {"cell": {"a": 14.892, "b": 4.075, "c": 8.73, "beta": 88.87}, "sites": [["Mg", "2a", 0, 0, 0], ["Sn", "4i", 0.3816, 0, 0.6287], ["Br", "4i", -0.0347, 0, 0.2946], ["Br", "4i", 0.2472, 0, 0.3173], ["Br", "4i", 0.3807, 0, 0.9536]], "relaxed_in": "r²SCAN+rVV10", "starting_structure": "a calculated one from the Alexandria database"}, "values": {"electron_mass_mₑ": 0.61, "electron_masses_by_direction_mₑ": {"along b": 0.35, "at 5° from the normal to the ab plane": 0.67, "at 5° from a": 1.6}, "electron_density_of_states_mass_mₑ": 0.72, "effective_density_of_conduction_states_at_300_K_per_cm3": 1.5e+19, "conduction_bottom_at": "zone-boundary point k = (1, 0, 0.5)", "distance_to_the_next_conduction_band_eV": 0.62, "hole_mass_mₑ": 1.3, "hole_masses_by_direction_mₑ": {"at 3° from a": 0.96, "along b": 1.0, "at 3° from the normal to the ab plane": 5.0}, "hole_density_of_states_mass_mₑ": 1.4, "effective_density_of_valence_states_at_300_K_per_cm3": 4.3e+19, "valence_top_at": "zone-boundary point k = (1, 0, 0)", "distance_to_the_next_valence_band_eV": 0.01}, "ground_state": {"method": "r²SCAN+rVV10", "program": "dft", "energy_above_hull_meV_per_atom": 16, "magnetic_order": "none"}, "notes_on_the_results": {"notes": ["The remaining notes are on the crystal's structure and ground state.", "The crystal's relaxation moved far from the starting structure."]}, "run_times": {"this_property": ["r²SCAN+rVV10 single point with band energies, 5 runs (9 atoms, 40 k-points): from 6 s (bands at 58 k-points) to 11 s (bands at 280 k-points) on 16 vCPUs (AMD EPYC), summing to 40 s.", "r²SCAN+rVV10 single point with band energies (9 atoms, 40 k-points, bands at 27 k-points): 9 s on 4 vCPUs (AMD EPYC).", "BoltzTraP2, band interpolation and Boltzmann transport (9 atoms, 4 bands, 591 irreducible k-points): 25 s on 4 vCPUs (AMD EPYC).", "Together these used 13 vCPU-minutes."]}}